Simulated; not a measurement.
{"formula": "As2O3", "space_group": "P2_1/c", "property": "Seebeck coefficient against doping and temperature", "of": {"carriers": "holes"}, "method": {"name": "Boltzmann equation at a constant relaxation time, on HSE06's bands with spin–orbit coupling, as our own script fitted them to its levels and r²SCAN's", "program": "The DFT code and BoltzTraP2 26.3.1", "known_error": "In our only tests with gaps over 1 eV in r²SCAN, on three oxides and TiCoSb, whose gaps reach 2.2 eV, it fell short of all 14 measured coefficients, typically by a third. Our checks add no k-points between the lines that a note describes, so a value can occasionally be off by several times what they show, above all where many bands cross near an edge, as in a supercell."}, "notes": ["Each mass is that of one parabolic band with as many holes and the same conductivity or Seebeck coefficient.", "The values without an axis are for grains of all orientations side by side. In so low a symmetry the axes are the conductivity's principal ones, which are found anew at each doping and temperature.", "While one sign of carrier conducts, the coefficient depends on how the relaxation time changes with energy, and not on its length. The second set of values has scattering in proportion to the density of states, which in doped crystals missed measurements by more, nearly always falling short, and sometimes had the wrong sign.", "Doping only moves the Fermi level in the static crystal's bands, which is crude at 10²¹ per cm³. Phonon drag and polarons are left out, and whether the crystal can be so doped or so heated isn't calculated.", "The remaining notes are on the crystal's structure and ground state.", "The gap in r²SCAN+rVV10 is typically 20 to 30% too narrow, by our tests."], "caution": "Some of these results are doubtful; see the notes after them.", "values": {"net_doping_per_cm3": [1e+18, 1e+19, 1e+20, 1e+21], "seebeck_coefficient_microvolt_per_K": {"300 K": [664, 466, 271, 99], "600 K": [748, 550, 353, 165], "900 K": [797, 599, 401, 208]}, "seebeck_coefficient_with_scattering_by_density_of_states_microvolt_per_K": {"300 K": [614, 416, 221, 57], "600 K": [697, 499, 302, 116], "900 K": [751, 552, 355, 165]}, "seebeck_coefficient_by_axis_microvolt_per_K": {"best conducting": {"300 K": [655, 456, 261, 92], "600 K": [736, 537, 340, 151], "900 K": [778, 580, 382, 187]}, "second": {"300 K": [null, null, null, null], "600 K": [null, null, null, null], "900 K": [null, null, null, null]}, "third": {"300 K": [670, 471, 275, 92], "600 K": [742, 543, 346, 155], "900 K": [793, 595, 397, 206]}}, "conductivity_over_relaxation_time_1e18_per_ohm_m_s": {"300 K": [0.011, 0.11, 1.1, 8.5], "600 K": [0.0078, 0.078, 0.77, 6.7], "900 K": [0.006, 0.06, 0.59, 5.4]}, "conductivity_over_relaxation_time_by_axis_1e18_per_ohm_m_s": {"best conducting": {"300 K": [0.018, 0.18, 1.7, 13], "600 K": [0.012, 0.12, 1.1, 9.6], "900 K": [0.0083, 0.083, 0.82, 7.2]}, "second": {"300 K": [null, null, null, null], "600 K": [null, null, null, null], "900 K": [null, null, null, null]}, "third": {"300 K": [0.0067, 0.067, 0.66, 5.3], "600 K": [0.0047, 0.047, 0.47, 4.0], "900 K": [0.0035, 0.035, 0.35, 3.1]}}, "fermi_level_below_the_valence_band_top_eV": {"300 K": [-0.14, -0.08, -0.02, 0.07], "600 K": [-0.34, -0.22, -0.1, 0.04], "900 K": [-0.56, -0.38, -0.2, -0.01]}, "conductivity_mass_in_electron_masses": {"300 K": [2.6, 2.6, 2.7, 3.3], "600 K": [3.6, 3.6, 3.7, 4.2], "900 K": [4.7, 4.7, 4.7, 5.2]}, "seebeck_mass_in_electron_masses": {"300 K": [3.8, 3.8, 3.7, 3.6], "600 K": [3.6, 3.6, 3.6, 3.5], "900 K": [3.5, 3.5, 3.5, 3.4]}, "highest_power_factor_over_relaxation_time_1e10_W_per_m_K2_s": {"300 K": 10, "600 K": 18, "900 K": 24}, "doping_at_that_power_factor_per_cm3": {"300 K": 4e+20, "600 K": 9e+20, "900 K": 1e+21}, "seebeck_coefficient_at_that_power_factor_microvolt_per_K": {"300 K": 164, "600 K": 177, "900 K": 208}, "gap_of_these_bands_eV": 5.01}, "structure": {"cell": {"a": 4.525, "b": 12.844, "c": 6.68, "beta": 127.92}, "sites": [["As", "4e", 0.1551, 0.1481, 0.1493], ["As", "4e", 0.2852, 0.099, 0.7413], ["O", "4e", -0.0006, 0.5997, 0.6564], ["O", "4e", 0.1408, 0.2176, 0.5678], ["O", "4e", 0.3129, 0.6399, 0.4491]], "relaxed_in": "r²SCAN+rVV10", "starting_structure": "a measured one from the Crystallography Open Database"}, "ground_state": {"method": "r²SCAN+rVV10", "program": "dft", "energy_above_hull_meV_per_atom": 0, "magnetic_order": "none"}, "notes_on_the_results": {"notes": ["The bands are r²SCAN's, corrected by a fit to HSE06's own levels at 40 k-points. Near the edges the fit misses a point that is left out of it by about 6 meV, on average.", "The bands have a gap of 5.01 eV, against a gap of 4.23 eV in r²SCAN with spin–orbit coupling.", "The sums count the calculated bands' states within 1.2 eV of the band edges, with BoltzTraP2's limit on the Fermi function's argument (fd._FD_XMAX) set to 60. For the second set, our script finds the mean squared velocity at each energy in bins of 0.005 meV, on up to eight randomly shifted k-meshes.", "BoltzTraP2 interpolated the bands from 1,278 k-points that symmetry leaves distinct, and misses further points near the edges by about 1 meV. The crystal's lattice planes lie up to 12.8 Å apart, so each k-point near a band edge was put on a line of 16 across the zone, at right angles to those planes. As a check, the sums were repeated with lines of half as many, and with a Fourier series that is smoother from one line to the next, each time with other random shifts. That changes the given tables of Seebeck coefficients and conductivities by 3% or less, with a coefficient's size taken as at least 86 μV/K and at most 500. Any that it changes by over 5%, or doesn't give, is null, as is an axis's coefficient wherever its conductivity is. So is any mass or power factor that rests on one, or itself changes by over 10%, or whose best doping isn't settled.", "The highest power factor is sought among the dopings of 10¹⁷ to 10²¹ per cm³ that give the coefficient the carriers' own sign, and leave the Fermi level within 0.5 eV of the gap. At 900 K it is still rising at one of those limits."]}, "run_times": {"this_property": ["r²SCAN single point (20 atoms, 30 k-points): 7 s on 4 vCPUs (AMD EPYC).", "r²SCAN single point (20 atoms, 120 k-points): 7 s on 16 vCPUs (AMD EPYC).", "r²SCAN single point with band energies, 3 runs (20 atoms, 30 k-points): from 7 s (bands at 45 k-points) to 24 s (bands at 55 k-points) on 16 vCPUs, summing to 42 s.", "r²SCAN+SOC single point with band energies, 7 runs (20 atoms, 30 k-points): from 15 s (bands at 10 k-points) to 49 s (bands at 64 k-points) on 16 vCPUs (AMD EPYC), summing to 4.0 min.", "Gaussian-process model of a hybrid's correction to the bands, 3 runs: 2 s each on 4 vCPUs (AMD EPYC), summing to 6 s.", "HSE06+SOC single point with band energies, 4 runs (20 atoms, 16 k-points, light settings): from 75 s (bands at 9 k-points) to 88 s (bands at 6 k-points) on 32 vCPUs (AMD EPYC), summing to 5.4 min.", "r²SCAN+SOC single point with band energies, 13 runs (20 atoms, 30 k-points, bands at 78 k-points): 82 s to 8.8 min each on 16 vCPUs (Intel Xeon), summing to 45 min.", "BoltzTraP2, band interpolation and Boltzmann transport, 3 runs (20 atoms, 16 bands): from 24 s (689 irreducible k-points) to 40 s (1,278 irreducible k-points) on 4 vCPUs (Intel Xeon), summing to 1.7 min.", "Together these used 16 vCPU-hours."]}}